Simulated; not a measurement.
{"formula": "NH4SCN", "space_group": "P2_1/c", "property": "electric field gradients and quadrupole couplings", "method": {"name": "r²SCAN+rVV10", "program": "dft", "known_error": "In our tests on 74 crystals, 83 quadrupole couplings of various elements lay typically 10% from the measured ones, and within 25% four times in five, though small ones can be far off."}, "notes": ["The gradients are for atoms at rest. Vzz is the tensor's principal value of largest size. A coupling is the size of eQVzz/h, for the isotope's tabulated quadrupole moment Q (Stone, IAEA, INDC(NDS)-0833, 2021). A site's number counts its element's sites in the structure's order.", "Our tests had no ²H, and no ¹⁴N in a molecule. Where water or a CH₃, NH₃ or NH₄ group turns, a measured coupling is an average, and can be far smaller.", "The remaining notes are on the crystal's structure and ground state.", "A real form can lie above another if it is made at high pressure or temperature. DFT can also misrank two forms, as r²SCAN puts rutile above anatase, and hcp Co above bcc.", "In a crystal of molecules, the gap in r²SCAN+rVV10 was typically 35 to 45% narrower than by G₀W₀ in our tests."], "caution": "Some of these results are doubtful; see the notes after them.", "values": {"sites": {"C": {"Vzz_1e21_V_per_m2": -3.5, "asymmetry": 0.06}, "H1": {"Vzz_1e21_V_per_m2": 2.66, "asymmetry": 0.02, "isotope": "2H", "quadrupole_coupling_size_MHz": 0.184, "highest_NQR_line_MHz": 0.139}, "H2": {"Vzz_1e21_V_per_m2": 2.95, "asymmetry": 0.0, "isotope": "2H", "quadrupole_coupling_size_MHz": 0.204, "highest_NQR_line_MHz": 0.153}, "H3": {"Vzz_1e21_V_per_m2": 2.89, "asymmetry": 0.01, "isotope": "2H", "quadrupole_coupling_size_MHz": 0.199, "highest_NQR_line_MHz": 0.15}, "H4": {"Vzz_1e21_V_per_m2": 2.61, "asymmetry": 0.0, "isotope": "2H", "quadrupole_coupling_size_MHz": 0.18, "highest_NQR_line_MHz": 0.135}, "N1": {"Vzz_1e21_V_per_m2": -4.08, "asymmetry": 0.06, "Vzz_axis": "towards a neighbouring C", "isotope": "14N", "quadrupole_coupling_size_MHz": 2.02, "highest_NQR_line_MHz": 1.54}, "N2": {"Vzz_1e21_V_per_m2": 0.49, "asymmetry": 0.99, "isotope": "14N", "quadrupole_coupling_size_MHz": 0.24, "highest_NQR_line_MHz": 0.24}, "S": {"Vzz_1e21_V_per_m2": 21.5, "asymmetry": 0.05, "isotope": "33S", "quadrupole_coupling_size_MHz": 36.0, "highest_NQR_line_MHz": 18.0}}}, "structure": {"cell": {"a": 4.028, "b": 6.985, "c": 13.074, "beta": 96.66}, "sites": [["C", "4e", 0.069, 0.1694, 0.1136], ["H", "4e", 0.3094, 0.5344, 0.0877], ["H", "4e", 0.3147, 0.736, 0.6292], ["H", "4e", 0.3795, 0.1125, 0.326], ["H", "4e", 0.4027, 0.1896, 0.4487], ["N", "4e", 0.1337, 0.2106, 0.5558], ["N", "4e", 0.4594, 0.6508, 0.1102], ["S", "4e", 0.0214, 0.505, 0.3056]], "relaxed_in": "r²SCAN+rVV10", "starting_structure": "a measured one from the Crystallography Open Database"}, "ground_state": {"method": "r²SCAN+rVV10", "program": "dft", "energy_above_hull_meV_per_atom": 55, "magnetic_order": "none"}, "notes_on_the_results": {"notes": ["By Löwdin's projections, N1's p orbital along the axis of Vzz holds 1.43 electrons, and the two across it 1.25 each on average; N2's p orbital along the axis of Vzz holds 1.40 electrons, and the two across it 1.41 each on average. These counts move charge from anions to cations, so they compare only between sites with like neighbours, and to about 0.03 electron. In our tests an imbalance of under 0.2 electron followed the gradient poorly.", "Where the asymmetry is near 1, Vzz's sign and axis say little.", "The remaining notes are on the crystal's structure and ground state.", "Another structure of this formula, a measured one (COD 8103728) in space group Pnma, made of separate CH₄N₂S molecules, lies 35 meV per atom below the crystal."]}, "run_times": {"this_property": ["r²SCAN+rVV10 single point with electric field gradients (32 atoms, 112 k-points): 5 s on 16 vCPUs (AMD EPYC).", "r²SCAN+rVV10 single point (32 atoms, 112 k-points): 7 s on 16 vCPUs (AMD EPYC).", "Together these used 3.2 vCPU-minutes."]}}